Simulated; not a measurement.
{"material": "amorphous La₀.₈Ga₀.₂O₁.₅ on GaN", "family": "amorphous insulators on GaN and silicon carbide", "design": {"channel": "GaN", "host": "La", "guest": "Ga", "share": 0.2, "nitrogen": 0}, "what": "one periodic stack of amorphous La₀.₈Ga₀.₂O₁.₅ and GaN(0001), with two interfaces", "formula": "Ga128La32H18N120O69", "method": "Quenched from the melt with the learned potential PET-MAD, and partly relaxed in r²SCAN with the channel's inner planes held. The barriers use this stack's line-up, HSE06 edges for the channel, and dielectric-dependent PBE0 edges for the vibrating glass. The channel is two mirrored halves, whose backs are capped with hydrogen and face each other across a gap.", "check_against_measurements": {"summary": "Barriers for holes were compared with 18 photoemission values from three groups, mostly of simple oxides on GaN. A change of insulator within one group's values was 0.63 eV off, against 1.03 eV for predicting no change, but among the metal oxides alone it was hardly better than predicting no change. Barriers for electrons failed the same check (1.6 eV off, no better than no change), and oxynitrides, the interface's own dipole and the other properties are unchecked.", "properties": {"barrier for holes": {"bar": "missed, with an error in a change of 0.63 eV, where 0.5 was allowed and predicting no change gives 1.03", "least_change_taken_as_resolved": "0.65 eV"}}, "failed": {"barrier for electrons": "an error in a change of 1.63 eV, against a bar of 0.50 and 1.60 for predicting no change"}}, "known_limit": "Against 12 measured cases on GaN and SiC, ten of this method's conduction edges were within about 0.8 eV, as often high as low. MgO's was about 3 eV too low, and that of an oxide of Al and Ti 1.5 eV too high. So a change in the barrier for electrons between insulators was no better than predicting none.", "caveats": ["By our own rule, a cell is partly crystallised if its cations' strongest Bragg peak is over half a perfect crystal's. Glassy ones have 0.15 to 0.4 of it, and some lie between.", "The hybrid's gaps of these glasses can miss those of real films by about 2 eV either way. Silica's is 9.9 eV against a measured 8.9 (Afanas'ev and Stesmans, 2000), and MgO's barriers on GaN are 2.3 eV for holes and 0.1 for electrons, against a measured 1.2 and 2.8 (Supardan and colleagues, 2019)."], "against_photoemission": "This very pair wasn't compared. In the check's La₂O₃ on GaN, the barrier for holes is 0.97 eV below one group's measured value. This design may miss by another amount.", "quench_ps": 13.8, "partly_crystallised": false, "strongest_bragg_peak_of_the_cations": 0.402, "barriers_ev": {"electrons": 1.299, "holes": 0.716}, "r2scan_gap_at_one_k_point_ev": 2.341, "largest_force_left_ev_angstrom": 0.11, "structure_from_learned_potential": {"lattice_angstrom": [[9.567, 5.524, 0.0], [-9.567, 5.524, 0.0], [0.0, 0.0, 47.871]], "sites_fractional": [["Ga", 0.0014, 0.5011, 0.5783], ["Ga", 0.1642, 0.8356, 0.587], ["Ga", 0.0015, 0.0035, 0.5853], ["Ga", 0.1701, 0.3373, 0.5846], ["Ga", 0.3349, 0.6677, 0.5868], ["Ga", 0.3357, 0.1662, 0.5818], ["Ga", 0.5027, 0.4991, 0.587], ["Ga", 0.6728, 0.8309, 0.5879], ["Ga", 0.4991, 0.9974, 0.5847], ["Ga", 0.664, 0.3295, 0.5848], ["Ga", 0.8338, 0.6657, 0.588], ["Ga", 0.8309, 0.1621, 0.5872], ["N", 0.1688, 0.6691, 0.5726], ["N", 0.3319, 0.9962, 0.5716], ["N", 0.1684, 0.1701, 0.5719], ["N", 0.3357, 0.5025, 0.5726], ["N", 0.5035, 0.8315, 0.5738], ["N", 0.5018, 0.3348, 0.5714], ["N", 0.6686, 0.6644, 0.5732], ["N", 0.834, 0.9996, 0.5725], ["N", 0.6672, 0.1648, 0.5723], ["N", 0.8325, 0.4983, 0.5728], ["N", 0.9974, 0.8335, 0.573], ["N", 0.9998, 0.332, 0.5731], ["Ga", 0.1694, 0.6693, 0.5312], ["Ga", 0.3331, 0.9988, 0.5312], ["Ga", 0.1662, 0.1666, 0.5311], ["Ga", 0.3345, 0.5008, 0.5319], ["Ga", 0.5014, 0.833, 0.5324], ["Ga", 0.5005, 0.3346, 0.5311], ["Ga", 0.667, 0.6667, 0.5325], ["Ga", 0.8329, 0.9992, 0.532], ["Ga", 0.6669, 0.1662, 0.5317], ["Ga", 0.8312, 0.5004, 0.5311], ["Ga", 0.9993, 0.8332, 0.5323], ["Ga", 0.9995, 0.3309, 0.5311], ["N", 0.0, 0.5, 0.5185], ["N", 0.1667, 0.8333, 0.5185], ["N", 0.0, 0.0, 0.5185], ["N", 0.1667, 0.3333, 0.5185], ["N", 0.3333, 0.6667, 0.5185], ["N", 0.3333, 0.1667, 0.5185], ["N", 0.5, 0.5, 0.5185], ["N", 0.6667, 0.8333, 0.5185], ["N", 0.5, 0.0, 0.5185], ["N", 0.6667, 0.3333, 0.5185], ["N", 0.8333, 0.6667, 0.5185], ["N", 0.8333, 0.1667, 0.5185], ["Ga", 0.0, 0.5, 0.4776], ["Ga", 0.1667, 0.8333, 0.4776], ["Ga", 0.0, 0.0, 0.4776], ["Ga", 0.1667, 0.3333, 0.4776], ["Ga", 0.3333, 0.6667, 0.4776], ["Ga", 0.3333, 0.1667, 0.4776], ["Ga", 0.5, 0.5, 0.4776], ["Ga", 0.6667, 0.8333, 0.4776], ["Ga", 0.5, 0.0, 0.4776], ["Ga", 0.6667, 0.3333, 0.4776], ["Ga", 0.8333, 0.6667, 0.4776], ["Ga", 0.8333, 0.1667, 0.4776], ["N", 0.1667, 0.6667, 0.4642], ["N", 0.3333, 1.0, 0.4642], ["N", 0.1667, 0.1667, 0.4642], ["N", 0.3333, 0.5, 0.4642], ["N", 0.5, 0.8333, 0.4642], ["N", 0.5, 0.3333, 0.4642], ["N", 0.6667, 0.6667, 0.4642], ["N", 0.8333, 1.0, 0.4642], ["N", 0.6667, 0.1667, 0.4642], ["N", 0.8333, 0.5, 0.4642], ["N", 0.0, 0.8333, 0.4642], ["N", 1.0, 0.3333, 0.4642], ["Ga", 0.1667, 0.6667, 0.4234], ["Ga", 0.3333, 1.0, 0.4234], ["Ga", 0.1667, 0.1667, 0.4234], ["Ga", 0.3333, 0.5, 0.4234], ["Ga", 0.5, 0.8333, 0.4234], ["Ga", 0.5, 0.3333, 0.4234], ["Ga", 0.6667, 0.6667, 0.4234], ["Ga", 0.8333, 1.0, 0.4234], ["Ga", 0.6667, 0.1667, 0.4234], ["Ga", 0.8333, 0.5, 0.4234], ["Ga", 0.0, 0.8333, 0.4234], ["Ga", 1.0, 0.3333, 0.4234], ["N", 0.0, 0.5, 0.41], ["N", 0.1667, 0.8333, 0.41], ["N", 0.0, 0.0, 0.41], ["N", 0.1667, 0.3333, 0.41], ["N", 0.3333, 0.6667, 0.41], ["N", 0.3333, 0.1667, 0.41], ["N", 0.5, 0.5, 0.41], ["N", 0.6667, 0.8333, 0.41], ["N", 0.5, 0.0, 0.41], ["N", 0.6667, 0.3333, 0.41], ["N", 0.8333, 0.6667, 0.41], ["N", 0.8333, 0.1667, 0.41], ["Ga", 0.0, 0.5, 0.3691], ["Ga", 0.1667, 0.8333, 0.3691], ["Ga", 0.0, 0.0, 0.3691], ["Ga", 0.1667, 0.3333, 0.3691], ["Ga", 0.3333, 0.6667, 0.3691], ["Ga", 0.3333, 0.1667, 0.3691], ["Ga", 0.5, 0.5, 0.3691], ["Ga", 0.6667, 0.8333, 0.3691], ["Ga", 0.5, 0.0, 0.3691], ["Ga", 0.6667, 0.3333, 0.3691], ["Ga", 0.8333, 0.6667, 0.3691], ["Ga", 0.8333, 0.1667, 0.3691], ["N", 0.1667, 0.6667, 0.3557], ["N", 0.3333, 1.0, 0.3557], ["N", 0.1667, 0.1667, 0.3557], ["N", 0.3333, 0.5, 0.3557], ["N", 0.5, 0.8333, 0.3557], ["N", 0.5, 0.3333, 0.3557], ["N", 0.6667, 0.6667, 0.3557], ["N", 0.8333, 1.0, 0.3557], ["N", 0.6667, 0.1667, 0.3557], ["N", 0.8333, 0.5, 0.3557], ["N", 0.0, 0.8333, 0.3557], ["N", 1.0, 0.3333, 0.3557], ["H", 0.3333, 1.0, 0.3344], ["H", 0.1667, 0.1667, 0.3344], ["H", 0.3333, 0.5, 0.3344], ["H", 0.5, 0.8333, 0.3344], ["H", 0.6667, 0.6667, 0.3344], ["H", 0.6667, 0.1667, 0.3344], ["H", 0.8333, 0.5, 0.3344], ["H", 0.0, 0.8333, 0.3344], ["H", 1.0, 0.3333, 0.3344], ["Ga", 0.9983, 0.4952, 0.0008], ["Ga", 0.1546, 0.8233, 0.9976], ["Ga", 0.9993, 0.0014, 0.9997], ["Ga", 0.1604, 0.3272, 0.0002], ["Ga", 0.341, 0.666, 0.9981], ["Ga", 0.3336, 0.1685, 0.9996], ["Ga", 0.4993, 0.4982, 0.0094], ["Ga", 0.6719, 0.8315, 0.9987], ["Ga", 0.497, 0.9993, 0.999], ["Ga", 0.669, 0.3504, 0.0021], ["Ga", 0.8153, 0.6398, 0.0025], ["Ga", 0.8291, 0.1678, 0.9958], ["N", 0.1708, 0.6643, 0.0115], ["N", 0.325, 0.9946, 0.0118], ["N", 0.1667, 0.1645, 0.0137], ["N", 0.3299, 0.4962, 0.0136], ["N", 0.5043, 0.8336, 0.0124], ["N", 0.4971, 0.3307, 0.0159], ["N", 0.6649, 0.6657, 0.0153], ["N", 0.8314, 0.0028, 0.0122], ["N", 0.6637, 0.1732, 0.0109], ["N", 0.8401, 0.4964, 0.0176], ["N", 0.9854, 0.822, 0.0116], ["N", 0.9955, 0.3276, 0.0132], ["Ga", 0.1673, 0.6668, 0.0533], ["Ga", 0.3321, 0.9988, 0.0533], ["Ga", 0.1668, 0.1664, 0.0543], ["Ga", 0.3303, 0.4997, 0.0552], ["Ga", 0.5007, 0.8334, 0.0535], ["Ga", 0.4994, 0.3306, 0.0563], ["Ga", 0.6687, 0.6694, 0.0561], ["Ga", 0.8333, 0.0014, 0.0533], ["Ga", 0.6673, 0.1673, 0.0531], ["Ga", 0.8347, 0.4997, 0.0567], ["Ga", 0.9989, 0.8325, 0.0535], ["Ga", 0.9983, 0.3318, 0.0539], ["N", 0.0, 0.5, 0.0676], ["N", 0.1667, 0.8333, 0.0676], ["N", 0.0, 0.0, 0.0676], ["N", 0.1667, 0.3333, 0.0676], ["N", 0.3333, 0.6667, 0.0676], ["N", 0.3333, 0.1667, 0.0676], ["N", 0.5, 0.5, 0.0676], ["N", 0.6667, 0.8333, 0.0676], ["N", 0.5, 0.0, 0.0676], ["N", 0.6667, 0.3333, 0.0676], ["N", 0.8333, 0.6667, 0.0676], ["N", 0.8333, 0.1667, 0.0676], ["Ga", 0.0, 0.5, 0.1085], ["Ga", 0.1667, 0.8333, 0.1085], ["Ga", 0.0, 0.0, 0.1085], ["Ga", 0.1667, 0.3333, 0.1085], ["Ga", 0.3333, 0.6667, 0.1085], ["Ga", 0.3333, 0.1667, 0.1085], ["Ga", 0.5, 0.5, 0.1085], ["Ga", 0.6667, 0.8333, 0.1085], ["Ga", 0.5, 0.0, 0.1085], ["Ga", 0.6667, 0.3333, 0.1085], ["Ga", 0.8333, 0.6667, 0.1085], ["Ga", 0.8333, 0.1667, 0.1085], ["N", 0.1667, 0.6667, 0.1219], ["N", 0.3333, 1.0, 0.1219], ["N", 0.1667, 0.1667, 0.1219], ["N", 0.3333, 0.5, 0.1219], ["N", 0.5, 0.8333, 0.1219], ["N", 0.5, 0.3333, 0.1219], ["N", 0.6667, 0.6667, 0.1219], ["N", 0.8333, 1.0, 0.1219], ["N", 0.6667, 0.1667, 0.1219], ["N", 0.8333, 0.5, 0.1219], ["N", 0.0, 0.8333, 0.1219], ["N", 1.0, 0.3333, 0.1219], ["Ga", 0.1667, 0.6667, 0.1628], ["Ga", 0.3333, 1.0, 0.1628], ["Ga", 0.1667, 0.1667, 0.1628], ["Ga", 0.3333, 0.5, 0.1628], ["Ga", 0.5, 0.8333, 0.1628], ["Ga", 0.5, 0.3333, 0.1628], ["Ga", 0.6667, 0.6667, 0.1628], ["Ga", 0.8333, 1.0, 0.1628], ["Ga", 0.6667, 0.1667, 0.1628], ["Ga", 0.8333, 0.5, 0.1628], ["Ga", 0.0, 0.8333, 0.1628], ["Ga", 1.0, 0.3333, 0.1628], ["N", 0.0, 0.5, 0.1761], ["N", 0.1667, 0.8333, 0.1761], ["N", 0.0, 0.0, 0.1761], ["N", 0.1667, 0.3333, 0.1761], ["N", 0.3333, 0.6667, 0.1761], ["N", 0.3333, 0.1667, 0.1761], ["N", 0.5, 0.5, 0.1761], ["N", 0.6667, 0.8333, 0.1761], ["N", 0.5, 0.0, 0.1761], ["N", 0.6667, 0.3333, 0.1761], ["N", 0.8333, 0.6667, 0.1761], ["N", 0.8333, 0.1667, 0.1761], ["Ga", 0.0, 0.5, 0.217], ["Ga", 0.1667, 0.8333, 0.217], ["Ga", 0.0, 0.0, 0.217], ["Ga", 0.1667, 0.3333, 0.217], ["Ga", 0.3333, 0.6667, 0.217], ["Ga", 0.3333, 0.1667, 0.217], ["Ga", 0.5, 0.5, 0.217], ["Ga", 0.6667, 0.8333, 0.217], ["Ga", 0.5, 0.0, 0.217], ["Ga", 0.6667, 0.3333, 0.217], ["Ga", 0.8333, 0.6667, 0.217], ["Ga", 0.8333, 0.1667, 0.217], ["N", 0.1667, 0.6667, 0.2304], ["N", 0.3333, 1.0, 0.2304], ["N", 0.1667, 0.1667, 0.2304], ["N", 0.3333, 0.5, 0.2304], ["N", 0.5, 0.8333, 0.2304], ["N", 0.5, 0.3333, 0.2304], ["N", 0.6667, 0.6667, 0.2304], ["N", 0.8333, 1.0, 0.2304], ["N", 0.6667, 0.1667, 0.2304], ["N", 0.8333, 0.5, 0.2304], ["N", 0.0, 0.8333, 0.2304], ["N", 1.0, 0.3333, 0.2304], ["H", 0.3333, 1.0, 0.2517], ["H", 0.1667, 0.1667, 0.2517], ["H", 0.3333, 0.5, 0.2517], ["H", 0.5, 0.8333, 0.2517], ["H", 0.6667, 0.6667, 0.2517], ["H", 0.6667, 0.1667, 0.2517], ["H", 0.8333, 0.5, 0.2517], ["H", 0.0, 0.8333, 0.2517], ["H", 1.0, 0.3333, 0.2517], ["O", 0.691, 0.8015, 0.9611], ["La", 0.0433, 0.5274, 0.7197], ["O", 0.7037, 0.494, 0.9725], ["O", 0.4634, 0.4495, 0.7428], ["O", 0.6508, 0.3622, 0.7096], ["O", 0.1805, 0.6169, 0.8553], ["O", 0.375, 0.2131, 0.9625], ["La", 0.6183, 0.0501, 0.7961], ["Ga", 0.4304, 0.6565, 0.6987], ["O", 0.6405, 0.3169, 0.6231], ["La", 0.1776, 0.6338, 0.8079], ["La", 0.0841, 0.8766, 0.7345], ["La", 0.6789, 0.6472, 0.8778], ["O", 0.8264, 0.1746, 0.9569], ["O", 0.9122, 0.5473, 0.8128], ["O", 0.3864, 0.259, 0.7942], ["O", 0.2977, 0.7872, 0.914], ["O", 0.6986, 0.3033, 0.7798], ["O", 0.827, 0.1109, 0.7701], ["O", 0.2766, 0.4928, 0.809], ["O", 0.2346, 0.1204, 0.9061], ["La", 0.767, 0.9619, 0.7292], ["O", 0.7412, 0.2226, 0.6695], ["La", 0.909, 0.7686, 0.8016], ["O", 0.3692, 0.6467, 0.96], ["O", 0.2189, 0.4175, 0.9093], ["O", 0.8711, 0.8389, 0.7467], ["La", 0.0018, 0.1681, 0.931], ["La", 0.9049, 0.8451, 0.6551], ["O", 0.6955, 0.4254, 0.8638], ["La", 0.9636, 0.2499, 0.6633], ["O", 0.6856, 0.5847, 0.783], ["La", 0.7117, 0.5996, 0.7281], ["O", 0.162, 0.3356, 0.962], ["O", 0.4503, 0.1267, 0.6741], ["O", 0.3325, 0.5018, 0.6766], ["O", 0.5135, 0.7333, 0.8876], ["La", 0.1556, 0.5696, 0.9334], ["La", 0.0693, 0.9964, 0.8688], ["Ga", 0.2731, 0.0863, 0.6864], ["La", 0.6203, 0.3997, 0.8192], ["O", 0.8346, 0.1599, 0.6248], ["O", 0.7015, 0.8378, 0.6259], ["O", 0.1275, 0.8156, 0.7817], ["O", 0.4895, 0.0026, 0.6235], ["O", 0.4919, 0.0733, 0.8999], ["O", 0.5424, 0.5597, 0.8358], ["La", 0.6345, 0.9553, 0.6541], ["La", 0.2958, 0.007, 0.8101], ["O", 0.1294, 0.2324, 0.7584], ["O", 0.303, 0.59, 0.7294], ["La", 0.495, 0.2531, 0.7522], ["O", 0.2418, 0.2508, 0.8527], ["O", 0.4884, 0.4893, 0.6249], ["O", 0.6036, 0.0544, 0.7196], ["La", 0.9348, 0.557, 0.8692], ["La", 0.3075, 0.9999, 0.9362], ["Ga", 0.9795, 0.2597, 0.7559], ["La", 0.4394, 0.2153, 0.8758], ["O", 0.3215, 0.6524, 0.6254], ["O", 0.8385, 0.6466, 0.6258], ["O", 0.0142, 0.5026, 0.6696], ["O", 0.8975, 0.929, 0.9058], ["La", 0.4051, 0.8562, 0.7366], ["O", 0.0675, 0.0029, 0.8164], ["O", 0.4267, 0.8089, 0.6834], ["La", 0.208, 0.748, 0.6603], ["O", 0.1184, 0.8063, 0.9596], ["O", 0.8525, 0.6633, 0.6882], ["O", 0.4387, 0.0305, 0.7691], ["O", 0.031, 0.0372, 0.6237], ["O", 0.0179, 0.4309, 0.7703], ["La", 0.7754, 0.3738, 0.9351], ["O", 0.9965, 0.2885, 0.7166], ["O", 0.2106, 0.2048, 0.6734], ["O", 0.3358, 0.1614, 0.6211], ["Ga", 0.3503, 0.5116, 0.6386], ["O", 0.6137, 0.736, 0.7087], ["La", 0.1769, 0.2448, 0.806], ["O", 0.9061, 0.5858, 0.748], ["Ga", 0.6198, 0.1928, 0.6972], ["O", 0.5284, 0.1504, 0.8299], ["O", 0.0131, 0.0159, 0.9615], ["O", 0.9621, 0.4849, 0.9631], ["Ga", 0.1961, 0.1841, 0.6355], ["O", 0.8424, 0.0089, 0.6799], ["La", 0.4886, 0.6029, 0.784], ["La", 0.2556, 0.3412, 0.7185], ["O", 0.1263, 0.9143, 0.6805], ["O", 0.1838, 0.7594, 0.7159], ["La", 0.54, 0.8466, 0.9338], ["O", 0.2878, 0.1199, 0.7242], ["O", 0.2518, 0.9604, 0.8582], ["O", 0.5653, 0.8363, 0.7667], ["O", 0.1828, 0.3409, 0.6248], ["Ga", 0.8689, 0.463, 0.7776], ["La", 0.3232, 0.4871, 0.8654], ["La", 0.8929, 0.7891, 0.9424], ["O", 0.487, 0.983, 0.9611], ["Ga", 0.4896, 0.1592, 0.6361], ["O", 0.4823, 0.4379, 0.8967], ["La", 0.7876, 0.4727, 0.6588], ["La", 0.3878, 0.8564, 0.8697], ["O", 0.837, 0.6083, 0.9103], ["La", 0.3781, 0.4046, 0.9393], ["O", 0.9432, 0.4174, 0.9058], ["O", 0.3871, 0.8427, 0.8174], ["O", 0.8957, 0.7492, 0.8511], ["O", 0.1488, 0.8227, 0.6243]]}, "structure_after_r2scan": {"lattice_angstrom": [[9.567, 5.524, 0.0], [-9.567, 5.524, 0.0], [0.0, 0.0, 47.871]], "sites_fractional": [["Ga", 0.0026, 0.5025, 0.579], ["Ga", 0.1652, 0.8369, 0.5871], ["Ga", 0.0025, 0.0046, 0.5857], ["Ga", 0.171, 0.3384, 0.585], ["Ga", 0.3347, 0.6683, 0.5869], ["Ga", 0.3367, 0.1676, 0.5823], ["Ga", 0.5037, 0.5008, 0.5869], ["Ga", 0.6734, 0.8324, 0.5885], ["Ga", 0.5, 0.9986, 0.5853], ["Ga", 0.6655, 0.3313, 0.5853], ["Ga", 0.835, 0.6673, 0.5885], ["Ga", 0.8328, 0.164, 0.5878], ["N", 0.1694, 0.6704, 0.5725], ["N", 0.3334, 0.9982, 0.5717], ["N", 0.1697, 0.1713, 0.572], ["N", 0.3361, 0.5034, 0.5725], ["N", 0.5038, 0.8327, 0.5739], ["N", 0.5029, 0.336, 0.5715], ["N", 0.67, 0.6663, 0.5733], ["N", 0.8351, 0.0011, 0.5727], ["N", 0.6684, 0.1661, 0.5725], ["N", 0.8335, 0.4997, 0.5729], ["N", 0.9985, 0.8349, 0.573], ["N", 0.0013, 0.3336, 0.573], ["Ga", 0.1694, 0.6694, 0.5314], ["Ga", 0.3333, 0.9991, 0.5315], ["Ga", 0.1664, 0.1668, 0.5314], ["Ga", 0.3345, 0.5009, 0.5321], ["Ga", 0.5015, 0.8333, 0.5327], ["Ga", 0.5006, 0.3348, 0.5314], ["Ga", 0.6673, 0.6672, 0.5328], ["Ga", 0.8329, 0.9994, 0.5324], ["Ga", 0.667, 0.1664, 0.5321], ["Ga", 0.8314, 0.5005, 0.5314], ["Ga", 0.9993, 0.8333, 0.5325], ["Ga", 0.9997, 0.3311, 0.5314], ["N", 0.0, 0.5, 0.5185], ["N", 0.1667, 0.8333, 0.5185], ["N", 0.0, 0.0, 0.5185], ["N", 0.1667, 0.3333, 0.5185], ["N", 0.3333, 0.6667, 0.5185], ["N", 0.3333, 0.1667, 0.5185], ["N", 0.5, 0.5, 0.5185], ["N", 0.6667, 0.8333, 0.5185], ["N", 0.5, 0.0, 0.5185], ["N", 0.6667, 0.3333, 0.5185], ["N", 0.8333, 0.6667, 0.5185], ["N", 0.8333, 0.1667, 0.5185], ["Ga", 0.0, 0.5, 0.4776], ["Ga", 0.1667, 0.8333, 0.4776], ["Ga", 0.0, 0.0, 0.4776], ["Ga", 0.1667, 0.3333, 0.4776], ["Ga", 0.3333, 0.6667, 0.4776], ["Ga", 0.3333, 0.1667, 0.4776], ["Ga", 0.5, 0.5, 0.4776], ["Ga", 0.6667, 0.8333, 0.4776], ["Ga", 0.5, 0.0, 0.4776], ["Ga", 0.6667, 0.3333, 0.4776], ["Ga", 0.8333, 0.6667, 0.4776], ["Ga", 0.8333, 0.1667, 0.4776], ["N", 0.1667, 0.6667, 0.4642], ["N", 0.3333, 1.0, 0.4642], ["N", 0.1667, 0.1667, 0.4642], ["N", 0.3333, 0.5, 0.4642], ["N", 0.5, 0.8333, 0.4642], ["N", 0.5, 0.3333, 0.4642], ["N", 0.6667, 0.6667, 0.4642], ["N", 0.8333, 1.0, 0.4642], ["N", 0.6667, 0.1667, 0.4642], ["N", 0.8333, 0.5, 0.4642], ["N", 0.0, 0.8333, 0.4642], ["N", 1.0, 0.3333, 0.4642], ["Ga", 0.1667, 0.6667, 0.4234], ["Ga", 0.3333, 1.0, 0.4234], ["Ga", 0.1667, 0.1667, 0.4234], ["Ga", 0.3333, 0.5, 0.4234], ["Ga", 0.5, 0.8333, 0.4234], ["Ga", 0.5, 0.3333, 0.4234], ["Ga", 0.6667, 0.6667, 0.4234], ["Ga", 0.8333, 1.0, 0.4234], ["Ga", 0.6667, 0.1667, 0.4234], ["Ga", 0.8333, 0.5, 0.4234], ["Ga", 0.0, 0.8333, 0.4234], ["Ga", 1.0, 0.3333, 0.4234], ["N", 0.0, 0.5, 0.41], ["N", 0.1667, 0.8333, 0.41], ["N", 0.0, 0.0, 0.41], ["N", 0.1667, 0.3333, 0.41], ["N", 0.3333, 0.6667, 0.41], ["N", 0.3333, 0.1667, 0.41], ["N", 0.5, 0.5, 0.41], ["N", 0.6667, 0.8333, 0.41], ["N", 0.5, 0.0, 0.41], ["N", 0.6667, 0.3333, 0.41], ["N", 0.8333, 0.6667, 0.41], ["N", 0.8333, 0.1667, 0.41], ["Ga", 0.0, 0.5, 0.3691], ["Ga", 0.1667, 0.8333, 0.3691], ["Ga", 0.0, 0.0, 0.3691], ["Ga", 0.1667, 0.3333, 0.3691], ["Ga", 0.3333, 0.6667, 0.3691], ["Ga", 0.3333, 0.1667, 0.3691], ["Ga", 0.5, 0.5, 0.3691], ["Ga", 0.6667, 0.8333, 0.3691], ["Ga", 0.5, 0.0, 0.3691], ["Ga", 0.6667, 0.3333, 0.3691], ["Ga", 0.8333, 0.6667, 0.3691], ["Ga", 0.8333, 0.1667, 0.3691], ["N", 0.1667, 0.6667, 0.3557], ["N", 0.3333, 1.0, 0.3557], ["N", 0.1667, 0.1667, 0.3557], ["N", 0.3333, 0.5, 0.3557], ["N", 0.5, 0.8333, 0.3557], ["N", 0.5, 0.3333, 0.3557], ["N", 0.6667, 0.6667, 0.3557], ["N", 0.8333, 1.0, 0.3557], ["N", 0.6667, 0.1667, 0.3557], ["N", 0.8333, 0.5, 0.3557], ["N", 0.0, 0.8333, 0.3557], ["N", 1.0, 0.3333, 0.3557], ["H", 0.3333, 1.0, 0.3344], ["H", 0.1667, 0.1667, 0.3344], ["H", 0.3333, 0.5, 0.3344], ["H", 0.5, 0.8333, 0.3344], ["H", 0.6667, 0.6667, 0.3344], ["H", 0.6667, 0.1667, 0.3344], ["H", 0.8333, 0.5, 0.3344], ["H", 0.0, 0.8333, 0.3344], ["H", 1.0, 0.3333, 0.3344], ["Ga", 0.9991, 0.4978, 0.0004], ["Ga", 0.1559, 0.827, 0.9977], ["Ga", 1.0, 0.0062, 0.9996], ["Ga", 0.162, 0.3306, 0.9995], ["Ga", 0.3415, 0.6679, 0.9983], ["Ga", 0.3356, 0.1682, 0.0003], ["Ga", 0.502, 0.4999, 0.007], ["Ga", 0.6732, 0.8338, 0.9991], ["Ga", 0.4975, 0.9999, 0.9993], ["Ga", 0.6683, 0.3501, 0.0022], ["Ga", 0.8156, 0.6422, 0.0023], ["Ga", 0.8284, 0.1701, 0.9966], ["N", 0.1711, 0.667, 0.0117], ["N", 0.3261, 0.9949, 0.0125], ["N", 0.1687, 0.1678, 0.0136], ["N", 0.3323, 0.4978, 0.0133], ["N", 0.5054, 0.8349, 0.0127], ["N", 0.498, 0.3329, 0.016], ["N", 0.6653, 0.6674, 0.0153], ["N", 0.8321, 0.0057, 0.0127], ["N", 0.6632, 0.1739, 0.0116], ["N", 0.8403, 0.4977, 0.0173], ["N", 0.9859, 0.8255, 0.0115], ["N", 0.9968, 0.3303, 0.0132], ["Ga", 0.1674, 0.6671, 0.0531], ["Ga", 0.3321, 0.9987, 0.0534], ["Ga", 0.167, 0.1671, 0.054], ["Ga", 0.3312, 0.4997, 0.0546], ["Ga", 0.5008, 0.8335, 0.0535], ["Ga", 0.4995, 0.3318, 0.056], ["Ga", 0.6679, 0.6688, 0.0557], ["Ga", 0.8332, 0.0016, 0.0534], ["Ga", 0.667, 0.1675, 0.0532], ["Ga", 0.8349, 0.4998, 0.0563], ["Ga", 0.9985, 0.8327, 0.0532], ["Ga", 0.9986, 0.3323, 0.0536], ["N", 0.0, 0.5, 0.0676], ["N", 0.1667, 0.8333, 0.0676], ["N", 0.0, 0.0, 0.0676], ["N", 0.1667, 0.3333, 0.0676], ["N", 0.3333, 0.6667, 0.0676], ["N", 0.3333, 0.1667, 0.0676], ["N", 0.5, 0.5, 0.0676], ["N", 0.6667, 0.8333, 0.0676], ["N", 0.5, 0.0, 0.0676], ["N", 0.6667, 0.3333, 0.0676], ["N", 0.8333, 0.6667, 0.0676], ["N", 0.8333, 0.1667, 0.0676], ["Ga", 0.0, 0.5, 0.1085], ["Ga", 0.1667, 0.8333, 0.1085], ["Ga", 0.0, 0.0, 0.1085], ["Ga", 0.1667, 0.3333, 0.1085], ["Ga", 0.3333, 0.6667, 0.1085], ["Ga", 0.3333, 0.1667, 0.1085], ["Ga", 0.5, 0.5, 0.1085], ["Ga", 0.6667, 0.8333, 0.1085], ["Ga", 0.5, 0.0, 0.1085], ["Ga", 0.6667, 0.3333, 0.1085], ["Ga", 0.8333, 0.6667, 0.1085], ["Ga", 0.8333, 0.1667, 0.1085], ["N", 0.1667, 0.6667, 0.1219], ["N", 0.3333, 1.0, 0.1219], ["N", 0.1667, 0.1667, 0.1219], ["N", 0.3333, 0.5, 0.1219], ["N", 0.5, 0.8333, 0.1219], ["N", 0.5, 0.3333, 0.1219], ["N", 0.6667, 0.6667, 0.1219], ["N", 0.8333, 1.0, 0.1219], ["N", 0.6667, 0.1667, 0.1219], ["N", 0.8333, 0.5, 0.1219], ["N", 0.0, 0.8333, 0.1219], ["N", 1.0, 0.3333, 0.1219], ["Ga", 0.1667, 0.6667, 0.1628], ["Ga", 0.3333, 1.0, 0.1628], ["Ga", 0.1667, 0.1667, 0.1628], ["Ga", 0.3333, 0.5, 0.1628], ["Ga", 0.5, 0.8333, 0.1628], ["Ga", 0.5, 0.3333, 0.1628], ["Ga", 0.6667, 0.6667, 0.1628], ["Ga", 0.8333, 1.0, 0.1628], ["Ga", 0.6667, 0.1667, 0.1628], ["Ga", 0.8333, 0.5, 0.1628], ["Ga", 0.0, 0.8333, 0.1628], ["Ga", 1.0, 0.3333, 0.1628], ["N", 0.0, 0.5, 0.1761], ["N", 0.1667, 0.8333, 0.1761], ["N", 0.0, 0.0, 0.1761], ["N", 0.1667, 0.3333, 0.1761], ["N", 0.3333, 0.6667, 0.1761], ["N", 0.3333, 0.1667, 0.1761], ["N", 0.5, 0.5, 0.1761], ["N", 0.6667, 0.8333, 0.1761], ["N", 0.5, 0.0, 0.1761], ["N", 0.6667, 0.3333, 0.1761], ["N", 0.8333, 0.6667, 0.1761], ["N", 0.8333, 0.1667, 0.1761], ["Ga", 0.0, 0.5, 0.217], ["Ga", 0.1667, 0.8333, 0.217], ["Ga", 0.0, 0.0, 0.217], ["Ga", 0.1667, 0.3333, 0.217], ["Ga", 0.3333, 0.6667, 0.217], ["Ga", 0.3333, 0.1667, 0.217], ["Ga", 0.5, 0.5, 0.217], ["Ga", 0.6667, 0.8333, 0.217], ["Ga", 0.5, 0.0, 0.217], ["Ga", 0.6667, 0.3333, 0.217], ["Ga", 0.8333, 0.6667, 0.217], ["Ga", 0.8333, 0.1667, 0.217], ["N", 0.1667, 0.6667, 0.2304], ["N", 0.3333, 1.0, 0.2304], ["N", 0.1667, 0.1667, 0.2304], ["N", 0.3333, 0.5, 0.2304], ["N", 0.5, 0.8333, 0.2304], ["N", 0.5, 0.3333, 0.2304], ["N", 0.6667, 0.6667, 0.2304], ["N", 0.8333, 1.0, 0.2304], ["N", 0.6667, 0.1667, 0.2304], ["N", 0.8333, 0.5, 0.2304], ["N", 0.0, 0.8333, 0.2304], ["N", 1.0, 0.3333, 0.2304], ["H", 0.3333, 1.0, 0.2517], ["H", 0.1667, 0.1667, 0.2517], ["H", 0.3333, 0.5, 0.2517], ["H", 0.5, 0.8333, 0.2517], ["H", 0.6667, 0.6667, 0.2517], ["H", 0.6667, 0.1667, 0.2517], ["H", 0.8333, 0.5, 0.2517], ["H", 0.0, 0.8333, 0.2517], ["H", 1.0, 0.3333, 0.2517], ["O", 0.6968, 0.8075, 0.9617], ["La", 0.0553, 0.5365, 0.7203], ["O", 0.7, 0.4967, 0.9731], ["O", 0.4707, 0.4561, 0.7438], ["O", 0.6553, 0.3679, 0.71], ["O", 0.1863, 0.6242, 0.8559], ["O", 0.3837, 0.2059, 0.9636], ["La", 0.6272, 0.0561, 0.7965], ["Ga", 0.4374, 0.6623, 0.6982], ["O", 0.6441, 0.3214, 0.6235], ["La", 0.1848, 0.6407, 0.8083], ["La", 0.0958, 0.8875, 0.7356], ["La", 0.6859, 0.6577, 0.8776], ["O", 0.8188, 0.1799, 0.9581], ["O", 0.9211, 0.5533, 0.8134], ["O", 0.3957, 0.2647, 0.7951], ["O", 0.3028, 0.7886, 0.9141], ["O", 0.7087, 0.3104, 0.7803], ["O", 0.8362, 0.1193, 0.7708], ["O", 0.286, 0.5006, 0.8106], ["O", 0.2586, 0.1487, 0.9084], ["La", 0.7764, 0.9696, 0.7301], ["O", 0.7471, 0.2292, 0.6699], ["La", 0.9172, 0.7769, 0.8025], ["O", 0.3689, 0.6529, 0.9606], ["O", 0.2062, 0.4082, 0.9068], ["O", 0.8809, 0.8467, 0.7469], ["La", 0.9852, 0.1778, 0.9305], ["La", 0.906, 0.8486, 0.6559], ["O", 0.7051, 0.4356, 0.8642], ["La", 0.9738, 0.2597, 0.6643], ["O", 0.6974, 0.5931, 0.7831], ["La", 0.719, 0.6063, 0.7292], ["O", 0.1582, 0.3439, 0.9615], ["O", 0.4547, 0.1326, 0.6743], ["O", 0.3407, 0.5057, 0.6767], ["O", 0.5232, 0.7453, 0.8871], ["La", 0.1594, 0.5661, 0.9326], ["La", 0.0822, 0.0145, 0.8687], ["Ga", 0.277, 0.0924, 0.6865], ["La", 0.6312, 0.4077, 0.8192], ["O", 0.8424, 0.1676, 0.6251], ["O", 0.7008, 0.8423, 0.6263], ["O", 0.134, 0.8226, 0.7828], ["O", 0.4925, 0.0065, 0.6239], ["O", 0.5031, 0.0811, 0.9005], ["O", 0.5585, 0.5755, 0.8352], ["La", 0.6433, 0.9671, 0.6551], ["La", 0.3045, 0.0152, 0.8109], ["O", 0.1345, 0.2317, 0.758], ["O", 0.3092, 0.597, 0.7289], ["La", 0.5036, 0.2589, 0.7526], ["O", 0.2515, 0.2583, 0.8522], ["O", 0.4902, 0.4953, 0.6246], ["O", 0.6113, 0.0611, 0.7195], ["La", 0.9446, 0.5684, 0.8696], ["La", 0.3169, 0.0007, 0.9354], ["Ga", 0.9882, 0.2656, 0.7557], ["La", 0.4574, 0.2258, 0.8752], ["O", 0.3149, 0.6492, 0.6253], ["O", 0.8412, 0.65, 0.6262], ["O", 0.0212, 0.5092, 0.6701], ["O", 0.9077, 0.9499, 0.9056], ["La", 0.4157, 0.8619, 0.7368], ["O", 0.0736, 0.0135, 0.8175], ["O", 0.4333, 0.8134, 0.6826], ["La", 0.2145, 0.756, 0.6606], ["O", 0.1206, 0.8207, 0.96], ["O", 0.8529, 0.6665, 0.6881], ["O", 0.4451, 0.0361, 0.7695], ["O", 0.0335, 0.0377, 0.6238], ["O", 0.0291, 0.4363, 0.7711], ["La", 0.7764, 0.3911, 0.9344], ["O", 0.0044, 0.2955, 0.7167], ["O", 0.2129, 0.2099, 0.6735], ["O", 0.3394, 0.166, 0.6214], ["Ga", 0.3507, 0.5138, 0.6386], ["O", 0.6176, 0.744, 0.7105], ["La", 0.1854, 0.2535, 0.8056], ["O", 0.9153, 0.5902, 0.7484], ["Ga", 0.6246, 0.1991, 0.6975], ["O", 0.5388, 0.1563, 0.8309], ["O", 0.0114, 0.0321, 0.9618], ["O", 0.9676, 0.4956, 0.9629], ["Ga", 0.1972, 0.1846, 0.6358], ["O", 0.8498, 0.0165, 0.6803], ["La", 0.5006, 0.6129, 0.7855], ["La", 0.2657, 0.3488, 0.719], ["O", 0.13, 0.9209, 0.6805], ["O", 0.1942, 0.7703, 0.7162], ["La", 0.5399, 0.8436, 0.9341], ["O", 0.2961, 0.1288, 0.7241], ["O", 0.2604, 0.9726, 0.8601], ["O", 0.5745, 0.8459, 0.7682], ["O", 0.1848, 0.3419, 0.6249], ["Ga", 0.8797, 0.4688, 0.7779], ["La", 0.3296, 0.4955, 0.8647], ["La", 0.9023, 0.8075, 0.942], ["O", 0.4875, 0.9812, 0.9617], ["Ga", 0.4931, 0.1637, 0.6364], ["O", 0.4905, 0.4489, 0.8959], ["La", 0.7932, 0.4769, 0.6598], ["La", 0.3969, 0.8642, 0.8694], ["O", 0.847, 0.6204, 0.9111], ["La", 0.3557, 0.3656, 0.9351], ["O", 0.94, 0.4149, 0.9056], ["O", 0.3922, 0.849, 0.8183], ["O", 0.9087, 0.7617, 0.8522], ["O", 0.1522, 0.8261, 0.6242]]}, "definitions": "The barrier for holes is the channel's valence edge less the insulator's, and that for electrons is the insulator's conduction edge less the channel's. By our own rule, the glass's valence edge passes over one filled level for every 20 anions, which in oxides usually puts it 0.2 to 0.7 eV under the highest, and with nitrogen can put it further. Its conduction edge passes over up to as many empty levels that are spread over fewer than ten atoms.", "run_times": ["r²SCAN and HSE06 on the channel's crystal (4 atoms): 11 s on 16 vCPUs (Intel Xeon).", "melt, quench and vibrations of the glass with PET-MAD, 6 runs (100 atoms): 1,781 to 2,441 s each on 4 vCPUs (AMD EPYC).", "r²SCAN relaxation of the glass in the DFT code, 6 runs (100 atoms): 227 to 1,000 s each on 16 vCPUs (AMD EPYC, Intel Xeon).", "levels of the glass in the DFT code, once with HSE06 and twice with dielectric-dependent PBE0, 6 runs (100 atoms): 299 to 609 s each on 16 vCPUs (AMD EPYC).", "melt and quench of the insulator on the channel with PET-MAD, 10 runs (277 atoms): 697 to 1,964 s each on 16 vCPUs (AMD EPYC, Intel Xeon).", "r²SCAN relaxation of the stack in the DFT code, 10 runs (367 atoms): 498 to 1,715 s each on 16 vCPUs (AMD EPYC, Intel Xeon)."]}